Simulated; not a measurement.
{"material": "HfRh on O-terminated diamond(111)", "family": "contacts to diamond", "design": {"semiconductor": "diamond", "face": "(111)", "contact": "HfRh", "termination": "O"}, "name": "HfRh on O-terminated diamond(111)", "semiconductor": "diamond", "semiconductor_face": "(111)", "contact": "HfRh", "contact_structure": "relaxed from COD 1522742", "contact_space_group": "Pm-3m", "spin": "none, so any magnetic order is left out", "terminating_element": "O", "segregated_element": null, "method": "Periodic cells of alternating semiconductor and contact, each with two interfaces and its own orientation of the contact, which takes the strain. The learned potential PET-MAD chose each cell's endings and arrangement. Our DFT code then relaxed all but the semiconductor's middle in r²SCAN (PAW, 480 eV). A barrier joins r²SCAN's Fermi level to the bulk's HSE06 band edges through the electrostatic potential in that middle, with spin–orbit coupling in the valence edge. It and the interface energy are means of the cell's two interfaces. The interface energy is against the bulk semiconductor and the strained contact, whose strain energy is the learned potential's, at the chemical potentials given, which are in the middle of any range that is left free, and against the pure element for any added atoms. That with no reservoir has each cell at the potentials that favour it least, of those that the two crystals allow. A relaxation has settled once its forces are under 0.12 eV/Å and the next step promises under 0.03 eV, or once they are under 0.35 eV/Å and two steps have gained under 0.03 eV.", "check_against_measurements": {"summary": "This method failed its comparison with measurements on such contacts. Against published hole barriers of 38 contacts on bare or terminated diamond, it was 0.62 eV off (root mean square), and 0.31 eV too high on average. The difference between two contacts or terminations was 0.66 eV off, which ties with the 0.67 eV of predicting none. Compounds and interface energies are unchecked. That comparison came before terminated faces were made to keep their order, and a rerun of most of those cases was no better. The calculated gap is 5.30 eV, against a measured 5.47 (as quoted by Baumann and Nemanich, Journal of Applied Physics 83, 2072, 1998). So these values are this method's, and aren't known to be a real contact's.", "properties": {}}, "notes": ["with one cell, the barrier is that of the arrangement found, and another search could give a different one", "the interface energy includes the added atoms' binding, against their own gas or crystal, so it can be negative", "every interface is clean and at 0 K; the search lets the outer 3 to 4 Å of each crystal mix, which for a reactive metal can take up most or all of the contact, as that may be only 11 Å thick", "the search is short and can miss the lowest arrangement, and the barriers have no image lowering or band bending", "the k-mesh is shifted to leave out the zone's centre, so states at a band's very edge aren't sampled; a negative barrier means that the Fermi level lies in the band, and its size is rough", "VASP supplied the band edges' small steps from the k-mesh to the true extrema, and the spin–orbit shift", "each face has one terminating atom for each of its outer atoms, and the search favoured arrangements that keep that layer on it under the contact"], "electron_barrier_eV": 3.21, "hole_barrier_eV": 2.09, "hse06_band_gap_eV": 5.3, "interface_energy_J_per_m2": -7.09, "interface_energy_with_no_reservoir_J_per_m2": -6.38, "values_are": "means over the cells", "cells_without_a_result": 0, "barrier_standard_error_eV": 0.52, "barrier_standard_error_is": "from the 0.52 eV by which such a contact's cells usually scatter", "chemical_potentials_against_the_elements_eV": {"C": 0.0, "Hf": -0.87, "Rh": -0.87}, "cells": [{"contact_face": "(100)", "contact_strains_percent": [-1.5, -5.2], "area_angstrom2": 49.4, "formula": "C180Hf25O18Rh20", "electron_barrier_eV": 3.21, "hole_barrier_eV": 2.09, "interface_energy_J_per_m2": -7.09, "k_mesh": [6, 2, 1], "largest_force_eV_per_angstrom": 0.2, "relaxation_settled": true, "thickest_mixed_layer_angstrom": 0.0, "contact_atoms": 45, "contact_atoms_over_3.6_angstrom_from_the_semiconductors": 35, "structure_from_the_learned_potential": {"lattice_angstrom": [[0.0, 4.361, 0.0], [-11.33, -2.18, 0.0], [-0.096, -1.461, 38.474]], "species": ["Rh", "Rh", "Rh", "Rh", "Rh", "Hf", "Hf", "Hf", "Hf", "Hf", "O", "O", "O", "O", "O", "O", "O", "O", "O", "C", "C", "C", "C", "C", "C", "C", "C", "C", "C", "C", "C", "C", "C", "C", "C", "C", "C", "C", "C", "C", "C", "C", "C", "C", "C", "C", "C", "C", "C", "C", "C", "C", "C", "C", "C", "C", "C", "C", "C", "C", "C", "C", "C", "C", "C", "C", "C", "C", "C", "C", "C", "C", "C", "C", "C", "C", "C", "C", "C", "C", "C", "C", "C", "C", "C", "C", "C", "C", "C", "C", "C", "C", "C", "C", "C", "C", "C", "C", "C", "C", "C", "C", "C", "C", "C", "C", "C", "C", "C", "C", "C", "C", "C", "C", "C", "C", "C", "C", "C", "C", "C", "C", "C", "C", "C", "C", "C", "C", "C", "C", "C", "C", "C", "C", "C", "C", "C", "C", "C", "C", "C", "C", "C", "C", "C", "C", "C", "C", "C", "C", "C", "C", "C", "C", "C", "C", "C", "C", "C", "C", "C", "C", "C", "C", "C", "C", "C", "C", "C", "C", "C", "C", "C", "C", "C", "C", "C", "C", "C", "C", "C", "C", "C", "C", "C", "C", "C", "C", "C", "C", "C", "C", "C", "C", "C", "C", "C", "C", "C", "O", "O", "O", "O", "O", "O", "O", "O", "O", "Hf", "Hf", "Hf", "Hf", "Hf", "Rh", "Rh", "Rh", "Rh", "Rh", "Hf", "Hf", "Hf", "Hf", "Hf", "Rh", "Rh", "Rh", "Rh", "Rh", "Hf", "Hf", "Hf", "Hf", "Hf", "Rh", "Rh", "Rh", "Rh", "Rh", "Hf", "Hf", "Hf", "Hf", "Hf"], "cartesian_positions_angstrom": [[-6.964, -0.37, -13.111], [-2.434, -0.388, -13.105], [-9.222, 1.798, -13.108], [-0.161, 1.845, -13.102], [-4.702, 1.841, -13.104], [-6.984, 1.803, -11.3], [-9.183, -0.412, -11.298], [-4.761, -0.298, -11.286], [-2.454, 1.735, -11.283], [-0.13, 4.076, -11.279], [-1.261, 0.733, -9.903], [-3.729, 0.75, -9.902], [-10.129, -1.491, -9.898], [-6.199, 0.66, -9.888], [-7.635, -1.37, -9.883], [-8.722, 0.817, -9.866], [-5.106, 2.829, -9.847], [-11.282, 0.661, -9.831], [-2.527, 2.978, -9.837], [-3.765, 0.732, -8.483], [-1.255, 0.726, -8.481], [-10.083, -1.458, -8.484], [-6.267, 0.714, -8.481], [-7.572, -1.436, -8.48], [-8.79, 0.746, -8.473], [-5.052, 2.89, -8.464], [-11.315, 0.711, -8.458], [-2.52, 2.917, -8.462], [-7.54, 1.458, -7.971], [-8.817, -0.721, -7.969], [-2.512, 1.454, -7.965], [-3.78, -0.728, -7.962], [-6.299, -0.729, -7.955], [-10.064, 1.458, -7.959], [-5.026, 1.449, -7.955], [-1.254, 3.631, -7.957], [-11.328, -0.732, -7.952], [-7.545, 1.456, -6.425], [-8.819, -0.72, -6.424], [-2.511, 1.449, -6.422], [-3.782, -0.725, -6.419], [-5.03, 1.452, -6.418], [-10.06, 1.455, -6.418], [-6.294, -0.729, -6.413], [-11.333, -0.734, -6.415], [-1.255, 3.641, -6.415], [-8.805, 2.185, -5.911], [-7.553, -0.0, -5.91], [-2.52, -0.001, -5.904], [-3.771, 2.177, -5.909], [-1.257, 2.182, -5.904], [-10.075, 0.0, -5.905], [-6.293, 2.176, -5.905], [-11.322, 2.177, -5.902], [-5.034, 0.004, -5.902], [-8.805, 2.183, -4.37], [-3.775, 2.183, -4.368], [-6.291, 2.177, -4.366], [-1.255, 2.18, -4.364], [-10.068, -0.001, -4.367], [-2.516, -0.001, -4.365], [-7.553, 0.0, -4.367], [-11.324, 2.178, -4.365], [-5.034, -0.003, -4.365], [-5.035, 2.905, -3.852], [-2.514, 2.906, -3.854], [-3.774, 0.728, -3.855], [0.005, 2.906, -3.853], [-1.255, 0.725, -3.854], [-8.811, 0.729, -3.855], [-10.065, -1.454, -3.854], [-6.292, 0.724, -3.853], [-7.547, -1.454, -3.855], [-5.036, 2.907, -2.313], [-2.518, 2.907, -2.313], [-3.777, 0.727, -2.313], [0.0, 2.907, -2.313], [-1.259, 0.727, -2.313], [-8.812, 0.727, -2.313], [-10.071, -1.454, -2.313], [-6.294, 0.727, -2.313], [-7.553, -1.454, -2.313], [-3.777, -0.727, -1.799], [-1.259, 3.634, -1.799], [-2.518, 1.454, -1.799], [-10.071, 1.454, -1.799], [0.0, 1.454, -1.799], [-7.553, 1.454, -1.799], [-8.812, -0.727, -1.799], [-5.036, 1.454, -1.799], [-6.294, -0.727, -1.799], [-3.777, -0.727, -0.257], [-1.259, 3.634, -0.257], [-2.518, 1.454, -0.257], [-10.071, 1.454, -0.257], [0.0, 1.454, -0.257], [-7.553, 1.454, -0.257], [-8.812, -0.727, -0.257], [-5.036, 1.454, -0.257], [-6.294, -0.727, -0.257], [-2.518, 0.0, 0.257], [0.0, 4.361, 0.257], [-1.259, 2.18, 0.257], [-8.812, 2.18, 0.257], [-10.071, 0.0, 0.257], [-6.294, 2.18, 0.257], [-7.553, 0.0, 0.257], [-3.777, 2.18, 0.257], [-5.036, 0.0, 0.257], [-2.518, 0.0, 1.799], [0.0, 4.361, 1.799], [-1.259, 2.18, 1.799], [-8.812, 2.18, 1.799], [-10.071, 0.0, 1.799], [-6.294, 2.18, 1.799], [-7.553, 0.0, 1.799], [-3.777, 2.18, 1.799], [-5.036, 0.0, 1.799], [-1.259, 0.727, 2.313], [-10.071, -1.454, 2.313], [0.0, 2.907, 2.313], [-7.553, -1.454, 2.313], [-8.812, 0.727, 2.313], [-5.036, 2.907, 2.313], [-6.294, 0.727, 2.313], [-2.518, 2.907, 2.313], [-3.777, 0.727, 2.313], [-1.254, 0.727, 3.853], [-10.066, -1.453, 3.852], [0.003, 2.907, 3.853], [-7.547, -1.456, 3.852], [-8.814, 0.723, 3.856], [-5.033, 2.903, 3.855], [-6.296, 0.725, 3.854], [-2.516, 2.905, 3.852], [-3.772, 0.726, 3.855], [-1.257, 3.633, 4.365], [-11.324, -0.728, 4.365], [-8.806, -0.732, 4.366], [-10.07, 1.456, 4.366], [-7.555, 1.452, 4.368], [-3.775, -0.728, 4.366], [-5.035, 1.448, 4.369], [-6.291, -0.729, 4.369], [-2.512, 1.453, 4.364], [-1.261, 3.633, 5.906], [-8.814, -0.722, 5.905], [-11.333, -0.731, 5.905], [-7.554, 1.453, 5.908], [-3.776, 3.636, 5.906], [-10.071, 1.452, 5.904], [-6.294, -0.73, 5.908], [-5.031, 1.454, 5.91], [-2.518, 1.456, 5.902], [-2.518, 0.003, 6.419], [-7.553, -0.001, 6.417], [-8.813, 2.183, 6.413], [-3.774, 2.183, 6.421], [-10.076, -0.002, 6.418], [-1.259, 2.18, 6.42], [-11.329, -2.184, 6.42], [-6.292, 2.176, 6.422], [-5.037, -0.001, 6.419], [-2.52, 0.001, 7.956], [-7.556, 0.002, 7.956], [-8.809, 2.182, 7.955], [-1.264, 2.177, 7.959], [-10.072, -0.003, 7.959], [-6.295, 2.184, 7.963], [-3.779, 2.183, 7.961], [-11.332, 2.176, 7.961], [-5.041, 0.002, 7.961], [-2.519, 2.913, 8.468], [-7.551, -1.448, 8.474], [-8.817, 0.729, 8.471], [-3.78, 0.726, 8.473], [-1.26, 0.722, 8.477], [-10.065, -1.458, 8.476], [-0.005, 2.901, 8.473], [-5.034, 2.909, 8.478], [-6.306, 0.728, 8.478], [-2.518, 2.904, 10.002], [-3.781, 0.72, 10.011], [-7.54, -1.448, 10.009], [-8.825, 0.733, 10.01], [-1.252, 0.725, 10.014], [-0.011, 2.906, 10.014], [-5.026, 2.897, 10.02], [-6.305, 0.72, 10.022], [-10.058, -1.457, 10.022], [-2.52, 1.461, 10.506], [-5.051, 1.434, 10.517], [-11.311, -0.739, 10.516], [-8.78, -0.709, 10.526], [-7.58, 1.473, 10.522], [-10.093, 1.44, 10.537], [-6.271, -0.742, 10.535], [-3.766, -0.733, 10.537], [-1.272, 3.633, 10.537], [-2.513, 1.505, 11.88], [-5.085, 1.376, 11.897], [-11.276, -0.801, 11.898], [-7.646, 1.533, 11.922], [-8.72, -0.643, 11.926], [-10.151, 1.397, 11.951], [-6.217, -0.785, 11.95], [-3.752, -0.713, 11.96], [-1.288, 3.639, 11.96], [-2.52, 0.275, 13.332], [-4.84, 2.612, 13.343], [-0.204, 2.611, 13.347], [-7.102, 0.319, 13.352], [-9.279, 2.502, 13.354], [-4.795, 0.38, 15.16], [-0.25, 0.379, 15.162], [-7.057, 2.517, 15.166], [-2.521, 2.508, 15.16], [-9.318, 0.34, 15.169], [-7.05, 0.352, 16.834], [-4.783, 2.537, 16.826], [-0.259, 2.537, 16.829], [-9.321, 2.533, 16.835], [-2.521, 0.353, 16.824], [-7.051, 2.533, 18.503], [-4.784, 0.355, 18.513], [-0.26, 0.355, 18.516], [-9.322, 0.352, 18.506], [-2.522, 2.534, 18.52], [-7.058, 0.357, 20.265], [-4.796, 2.538, 20.264], [-0.249, 2.538, 20.266], [-9.315, 2.537, 20.266], [-2.523, 0.357, 20.264], [-7.055, 2.535, 22.029], [-4.785, 0.357, 22.018], [-0.261, 0.357, 22.018], [-9.325, 0.354, 22.029], [-2.522, 2.536, 22.011], [-7.055, 0.357, 23.694], [-4.787, 2.541, 23.7], [-0.263, 2.541, 23.705], [-9.326, 2.536, 23.698], [-2.524, 0.357, 23.704]]}, "structure_relaxed_in_r2scan": {"lattice_angstrom": [[0.0, 4.361, 0.0], [-11.33, -2.18, 0.0], [-0.084, -1.458, 38.575]], "species": ["Rh", "Rh", "Rh", "Rh", "Rh", "Hf", "Hf", "Hf", "Hf", "Hf", "O", "O", "O", "O", "O", "O", "O", "O", "O", "C", "C", "C", "C", "C", "C", "C", "C", "C", "C", "C", "C", "C", "C", "C", "C", "C", "C", "C", "C", "C", "C", "C", "C", "C", "C", "C", "C", "C", "C", "C", "C", "C", "C", "C", "C", "C", "C", "C", "C", "C", "C", "C", "C", "C", "C", "C", "C", "C", "C", "C", "C", "C", "C", "C", "C", "C", "C", "C", "C", "C", "C", "C", "C", "C", "C", "C", "C", "C", "C", "C", "C", "C", "C", "C", "C", "C", "C", "C", "C", "C", "C", "C", "C", "C", "C", "C", "C", "C", "C", "C", "C", "C", "C", "C", "C", "C", "C", "C", "C", "C", "C", "C", "C", "C", "C", "C", "C", "C", "C", "C", "C", "C", "C", "C", "C", "C", "C", "C", "C", "C", "C", "C", "C", "C", "C", "C", "C", "C", "C", "C", "C", "C", "C", "C", "C", "C", "C", "C", "C", "C", "C", "C", "C", "C", "C", "C", "C", "C", "C", "C", "C", "C", "C", "C", "C", "C", "C", "C", "C", "C", "C", "C", "C", "C", "C", "C", "C", "C", "C", "C", "C", "C", "C", "C", "C", "C", "C", "C", "C", "O", "O", "O", "O", "O", "O", "O", "O", "O", "Hf", "Hf", "Hf", "Hf", "Hf", "Rh", "Rh", "Rh", "Rh", "Rh", "Hf", "Hf", "Hf", "Hf", "Hf", "Rh", "Rh", "Rh", "Rh", "Rh", "Hf", "Hf", "Hf", "Hf", "Hf", "Rh", "Rh", "Rh", "Rh", "Rh", "Hf", "Hf", "Hf", "Hf", "Hf"], "cartesian_positions_angstrom": [[-6.976, -0.368, -13.128], [-2.447, -0.386, -13.127], [-9.222, 1.803, -13.126], [-0.162, 1.838, -13.123], [-4.725, 1.834, -13.124], [-6.991, 1.803, -11.335], [-9.19, -0.409, -11.328], [-4.762, -0.3, -11.307], [-2.46, 1.736, -11.306], [-0.135, 4.079, -11.295], [-1.271, 0.734, -9.901], [-3.735, 0.747, -9.899], [-10.128, -1.479, -9.896], [-6.222, 0.678, -9.889], [-7.629, -1.388, -9.886], [-8.747, 0.8, -9.871], [-5.087, 2.842, -9.849], [-11.304, 0.667, -9.836], [-2.529, 2.974, -9.843], [-3.767, 0.73, -8.491], [-1.262, 0.726, -8.491], [-10.086, -1.458, -8.49], [-6.274, 0.717, -8.49], [-7.574, -1.44, -8.491], [-8.79, 0.74, -8.485], [-5.052, 2.895, -8.472], [-11.319, 0.715, -8.465], [-2.52, 2.915, -8.472], [-7.541, 1.46, -7.977], [-8.821, -0.722, -7.978], [-2.516, 1.453, -7.97], [-3.78, -0.726, -7.968], [-6.302, -0.728, -7.965], [-10.063, 1.456, -7.966], [-5.031, 1.447, -7.963], [-1.256, 3.635, -7.963], [-11.334, -0.734, -7.96], [-7.542, 1.458, -6.431], [-8.816, -0.727, -6.432], [-2.518, 1.454, -6.427], [-3.779, -0.725, -6.426], [-5.032, 1.448, -6.425], [-10.068, 1.456, -6.426], [-6.3, -0.726, -6.424], [-11.329, -0.73, -6.422], [-1.256, 3.634, -6.422], [-8.808, 2.18, -5.915], [-7.557, 0.004, -5.916], [-2.516, 0.001, -5.913], [-3.777, 2.18, -5.912], [-1.258, 2.177, -5.909], [-10.069, 0.001, -5.911], [-6.289, 2.182, -5.909], [-11.328, 2.181, -5.907], [-5.036, -0.002, -5.909], [-8.811, 2.181, -4.372], [-3.776, 2.181, -4.369], [-6.294, 2.181, -4.366], [-1.259, 2.181, -4.367], [-10.071, 0.0, -4.369], [-2.518, -0.0, -4.371], [-7.554, 0.001, -4.372], [-11.328, 2.18, -4.367], [-5.036, -0.001, -4.368], [-5.034, 2.907, -3.854], [-2.518, 2.908, -3.854], [-3.776, 0.727, -3.855], [0.001, 2.907, -3.854], [-1.259, 0.726, -3.855], [-8.811, 0.727, -3.856], [-10.069, -1.453, -3.854], [-6.295, 0.726, -3.854], [-7.554, -1.453, -3.855], [-5.036, 2.907, -2.313], [-2.518, 2.907, -2.313], [-3.777, 0.727, -2.313], [0.0, 2.907, -2.313], [-1.259, 0.727, -2.313], [-8.812, 0.727, -2.313], [-10.071, -1.454, -2.313], [-6.294, 0.727, -2.313], [-7.553, -1.454, -2.313], [-3.777, -0.727, -1.799], [-1.259, 3.634, -1.799], [-2.518, 1.454, -1.799], [-10.071, 1.454, -1.799], [0.0, 1.454, -1.799], [-7.553, 1.454, -1.799], [-8.812, -0.727, -1.799], [-5.036, 1.454, -1.799], [-6.294, -0.727, -1.799], [-3.777, -0.727, -0.257], [-1.259, 3.634, -0.257], [-2.518, 1.454, -0.257], [-10.071, 1.454, -0.257], [0.0, 1.454, -0.257], [-7.553, 1.454, -0.257], [-8.812, -0.727, -0.257], [-5.036, 1.454, -0.257], [-6.294, -0.727, -0.257], [-2.518, 0.0, 0.257], [0.0, 4.361, 0.257], [-1.259, 2.18, 0.257], [-8.812, 2.18, 0.257], [-10.071, 0.0, 0.257], [-6.294, 2.18, 0.257], [-7.553, 0.0, 0.257], [-3.777, 2.18, 0.257], [-5.036, 0.0, 0.257], [-2.518, 0.0, 1.799], [0.0, 4.361, 1.799], [-1.259, 2.18, 1.799], [-8.812, 2.18, 1.799], [-10.071, 0.0, 1.799], [-6.294, 2.18, 1.799], [-7.553, 0.0, 1.799], [-3.777, 2.18, 1.799], [-5.036, 0.0, 1.799], [-1.259, 0.727, 2.313], [-10.071, -1.454, 2.313], [0.0, 2.907, 2.313], [-7.553, -1.454, 2.313], [-8.812, 0.727, 2.313], [-5.036, 2.907, 2.313], [-6.294, 0.727, 2.313], [-2.518, 2.907, 2.313], [-3.777, 0.727, 2.313], [-1.257, 0.726, 3.854], [-10.068, -1.458, 3.854], [0.002, 2.904, 3.854], [-7.555, -1.454, 3.854], [-8.808, 0.726, 3.855], [-5.034, 2.908, 3.855], [-6.29, 0.725, 3.855], [-2.514, 2.905, 3.855], [-3.775, 0.725, 3.855], [-1.255, 3.633, 4.368], [-11.326, -0.73, 4.367], [-8.813, -0.727, 4.367], [-10.069, 1.45, 4.368], [-7.549, 1.453, 4.367], [-3.773, -0.729, 4.368], [-5.032, 1.454, 4.37], [-6.295, -0.729, 4.367], [-2.516, 1.452, 4.368], [-1.258, 3.632, 5.909], [-8.817, -0.728, 5.908], [-11.33, -0.724, 5.908], [-7.55, 1.454, 5.909], [-3.778, 3.634, 5.91], [-10.071, 1.456, 5.91], [-6.3, -0.724, 5.909], [-5.039, 1.452, 5.913], [-2.521, 1.455, 5.909], [-2.517, 0.001, 6.419], [-7.561, 0.001, 6.423], [-8.809, 2.18, 6.422], [-3.78, 2.181, 6.425], [-10.073, 0.003, 6.424], [-1.261, 2.179, 6.423], [-11.33, -2.178, 6.421], [-6.294, 2.184, 6.427], [-5.04, -0.002, 6.425], [-2.52, 0.001, 7.959], [-7.557, 0.001, 7.964], [-8.817, 2.185, 7.964], [-1.264, 2.185, 7.965], [-10.074, 0.004, 7.968], [-6.295, 2.183, 7.971], [-3.78, 2.181, 7.968], [-11.334, 2.179, 7.964], [-5.041, -0.0, 7.968], [-2.523, 2.914, 8.478], [-7.554, -1.452, 8.479], [-8.817, 0.732, 8.478], [-3.78, 0.724, 8.476], [-1.261, 0.728, 8.476], [-10.072, -1.452, 8.481], [-0.006, 2.908, 8.482], [-5.035, 2.909, 8.486], [-6.304, 0.726, 8.483], [-2.516, 2.913, 10.016], [-3.778, 0.718, 10.016], [-7.547, -1.452, 10.018], [-8.818, 0.733, 10.018], [-1.257, 0.726, 10.016], [-0.002, 2.912, 10.027], [-5.031, 2.899, 10.03], [-6.301, 0.718, 10.028], [-10.062, -1.452, 10.026], [-2.52, 1.463, 10.52], [-5.045, 1.437, 10.532], [-11.318, -0.733, 10.529], [-8.788, -0.712, 10.538], [-7.572, 1.465, 10.536], [-10.084, 1.45, 10.548], [-6.278, -0.74, 10.548], [-3.771, -0.731, 10.547], [-1.266, 3.637, 10.547], [-2.516, 1.509, 11.889], [-5.07, 1.381, 11.909], [-11.286, -0.795, 11.907], [-7.625, 1.517, 11.926], [-8.737, -0.661, 11.929], [-10.139, 1.408, 11.951], [-6.224, -0.772, 11.952], [-3.752, -0.722, 11.958], [-1.284, 3.639, 11.958], [-2.521, 0.273, 13.348], [-4.836, 2.611, 13.372], [-0.205, 2.611, 13.372], [-7.087, 0.331, 13.38], [-9.289, 2.515, 13.382], [-4.806, 0.379, 15.181], [-0.238, 0.378, 15.183], [-7.065, 2.533, 15.181], [-2.519, 2.515, 15.18], [-9.31, 0.353, 15.181], [-7.05, 0.359, 16.857], [-4.78, 2.54, 16.844], [-0.261, 2.54, 16.849], [-9.323, 2.539, 16.862], [-2.522, 0.353, 16.837], [-7.046, 2.541, 18.48], [-4.78, 0.355, 18.504], [-0.265, 0.356, 18.503], [-9.322, 0.361, 18.498], [-2.521, 2.536, 18.513], [-7.062, 0.358, 20.31], [-4.806, 2.536, 20.31], [-0.244, 2.539, 20.315], [-9.309, 2.54, 20.314], [-2.523, 0.358, 20.311], [-7.054, 2.54, 22.143], [-4.783, 0.355, 22.116], [-0.264, 0.358, 22.125], [-9.329, 0.362, 22.13], [-2.519, 2.538, 22.11], [-7.053, 0.358, 23.763], [-4.783, 2.54, 23.775], [-0.263, 2.542, 23.787], [-9.327, 2.538, 23.771], [-2.523, 0.354, 23.785]]}}], "notes_on_the_results": {"notes": ["the search could add or remove atoms at the chemical potentials given, as if from a reservoir, and the interface energy includes what that gained; had the two crystals been their only source, with pure elements left over, the same cells would give −6.38 J/m², or less if those elements reacted in turn"]}, "run_times": ["structure search with the learned potential PET-MAD, 4 runs (170 to 288 atoms): 1,181 to 1,803 s each on 16 vCPUs (AMD EPYC).", "r²SCAN relaxation in our DFT code (243 atoms): 580 s on 16 vCPUs (AMD EPYC).", "r²SCAN single point in our DFT code (243 atoms): 1,792 s on 16 vCPUs (Intel Xeon)."]}